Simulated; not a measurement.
{"formula": "Cu2InGaSe4", "space_group": "I-4", "property": "surface energy and band edges", "of": {"face": "(1 1 2)", "terminations": ["3 Se, with Se at 0.19 Å beneath it as cut", "Cu2InGa, with Se at 0.68 Å beneath it as cut"]}, "method": {"name": "r²SCAN on a slab", "program": "dft"}, "notes": ["The cut breaks 3.6 Cu–Se (2.41 to 2.43 Å), 1.8 Ga–Se (2.44 Å) and 1.8 In–Se (2.61 Å) bonds per nm², for the two new faces together.", "The slab's two sides differ, so its energy and stress are their means, and any pair of numbers is in the order of the terminations.", "The slab is bare and stoichiometric. A learned potential (PET-OMat) chose its cut.", "The remaining notes are on the crystal's structure and ground state.", "r²SCAN puts Cu's and Ag's filled d levels too high, so such a compound's gap is typically 0.6 to 1.1 eV too narrow, and can close."], "caution": "Some of these results are doubtful; see the notes after them.", "values": {"mean_surface_energy_J_per_m2": null, "ionisation_energy_eV": null, "electron_affinity_eV": null}, "structure": {"cell": {"a": 5.702, "c": 11.402}, "sites": [["Cu", "2a", 0, 0, 0], ["Cu", "2c", 0, 0.5, 0.25], ["In", "2b", 0, 0, 0.5], ["Ga", "2d", 0, 0.5, 0.75], ["Se", "8g", 0.2337, 0.2356, 0.1309]], "relaxed_in": "r²SCAN", "starting_structure": "a calculated one from the Materials Project", "slab": {"atoms": 48, "thickness_A": 19.8, "surface_cell": {"a": 6.98, "b": 8.06, "gamma": 90.0}}}, "ground_state": {"method": "r²SCAN", "program": "dft", "energy_above_hull_meV_per_atom": 4, "magnetic_order": "none"}, "notes_on_the_results": {"notes": ["As cut, the slab seems to have an electric field inside, from a polar cut or from charge that passes between its sides, and it wasn't relaxed. Another termination of this face needn't have one. Such a field tilts a slab's levels, and makes its energy depend on its thickness. So its figures are unreliable, and none is given as a value."], "on_the_method": {"known_error": "None applies, since it gives no value."}}, "run_times": {"this_property": ["The learned potential PET-OMat, first guess at the structure, which DFT may not use (8 atoms): 11 s on 4 vCPUs (AMD EPYC).", "The learned potential PET-OMat, screening and relaxations of candidate slabs, 4 runs (at most 128 atoms): from 63 s (1 face) to 6.0 min (14 faces) on 16 vCPUs, summing to 9.6 min.", "r²SCAN single point, 26 runs: from 22 s (48 atoms, 3 k-points, cell with vacuum) to 16 min (144 atoms, 20 k-points, cell with vacuum) on 16 vCPUs (AMD EPYC), summing to 74 min.", "r²SCAN single point, 7 runs: from 27 s (8 atoms, 225 k-points) to 55 s (24 atoms, 9 k-points, cell with vacuum) on 4 vCPUs (AMD EPYC), summing to 4.7 min.", "r²SCAN relaxation in a fixed cell, 10 runs (cell with vacuum): from 40 s (24 atoms, 16 k-points, 5 steps) to 9.7 min (96 atoms, 14 k-points, 6 steps) on 16 vCPUs, summing to 25 min.", "r²SCAN relaxation in a fixed cell (144 atoms, 14 k-points, cell with vacuum, 7 steps): 10 min on 32 vCPUs (AMD EPYC).", "r²SCAN single point with band energies, 5 runs (cell with vacuum): from 78 s (32 atoms, 25 k-points, bands at 29 k-points) to 25 min (144 atoms, 20 k-points, bands at 14 k-points) on 16 vCPUs, summing to 36 min.", "r²SCAN single point with band energies, 2 runs (8 atoms, bands at 1 k-point): 11 s (75 k-points) and 12 s (5×5×5 k-mesh) on 4 vCPUs (AMD EPYC).", "HSE06 single point (8 atoms, 75 k-points): 21 s on 16 vCPUs (AMD EPYC).", "HSE06 single point, 4 runs (cell with vacuum): from 8.1 min (24 atoms, 9 k-points) to 42 min (48 atoms, 3 k-points) on 16 vCPUs (AMD EPYC), summing to 68 min.", "Together these used 63 vCPU-hours.", "These runs were for 6 cuts of its faces together."]}}